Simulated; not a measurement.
{"title": "HCl replacing OH on (*O)₃Hf(OH), on α-cristobalite SiO₂(101) with 4.9 single silanols per nm²", "sort": "exchange of an end group", "process": "chemical etching, by neutral molecules or atoms in a vacuum, with no ions, light or solvent", "equation": "(*O)₃Hf(OH) + HCl(g) → (*O)₃HfCl + H₂O(g)", "notation": "A star marks an atom that is bound to the rest of the solid, a dot a dangling bond, and (g) one molecule or atom in the gas.", "surface": "α-cristobalite SiO₂(101) with 4.9 single silanols per nm². Hf took the place of the reacting Si atom.", "molecules": ["HCl, hydrogen chloride"], "series": [{"series": "A molecule breaks one of a surface atom's bonds (the proton's relay: none; the surface: α-cristobalite SiO₂(101) with 4.9 single silanols per nm²; the site: 1; the bond: to OH; the atom's end groups: (OH); the atom's bonds to the solid: 3; the reacting element: Hf)", "what_changes": "the etchant", "here": "HCl"}, {"series": "A molecule breaks one of a surface atom's bonds (the etchant: HCl; the proton's relay: none; the surface: α-cristobalite SiO₂(101) with 4.9 single silanols per nm²; the site: 1; the bond: to OH; the atom's end groups: (OH); the atom's bonds to the solid: 3)", "what_changes": "the reacting element", "here": "Hf"}], "method": {"slab": "The slab was cut from the bulk crystal, with two sheets of tetrahedra. Its lowest layers are held at the bulk's places, and their cut bonds are capped with H. Its top was annealed with the learned potential PET-MAD-S 1.6, and r²SCAN+rVV10 then chose among several forms. For this record DFT relaxed all but the 40 held atoms of the slab's 112 (HfSi₃₁H₁₆O₆₄), in a periodic cell of 12.86 by 12.86 Å at 99° (1.63 nm²) that is 25 Å high. The cell's sides and the held atoms' places were set beforehand, with our DFT code, another plane-wave PAW code.", "dft": "Plane-wave PAW DFT in VASP 6.6.1, with a cutoff of 500 eV, the Γ point alone, Gaussian smearing of 0.01 eV and a dipole correction. Each gas is one molecule in a box, at the same cutoff. The PAW datasets are VASP's Cl_h, H_GW, Hf_sv_GW, O_GW_new and Si, whose projectors are applied in real space on slabs. Structures were converged on r²SCAN+rVV10's own forces, to 0.03 eV/Å unless a doubt says otherwise, by our optimiser, in which a learned potential only chooses the next point. Each energy is then a single point from a fresh start, with its total moment held at a whole number. Where a closed shell on a slab had orbitals that polarise easily, or a narrow gap, a start with opposed moments was tried too, and a triplet if that won, if the gap was narrow or, in r²SCAN+rVV10, if one atom had filled and empty levels close together. A molecule with a small gap was tried at other total moments. Other methods began from r²SCAN+rVV10's moments, and on a slab kept an open shell's total. The lowest state is given, and that search can miss a lower one. The values in HSE06-D3(BJ), rev-vdW-DF2 and RPBE are such single points on r²SCAN+rVV10's structures, and not those methods' own minima or saddles. RPBE has no dispersion term, so can put a state that dispersion binds, as it does a large adsorbed molecule, far too high. Short launches in RPBE start each run, seed its spins, and print the charges of r²SCAN+rVV10's orbitals, which they then hold still. Their energies and forces, of which VASP can warn, aren't used. HSE06's exact exchange is on VASP's coarser grid (PRECFOCK = Fast), which by an estimate puts about 1% of such cases off by 0.02 to 0.05 eV, or over 10% of a small value.", "search": "Paths were searched with the potential PET-MAD (PET-MAD-S 1.6, learned from r²SCAN without spin), with D3(BJ) added. From 1 choice of reacting atoms it relaxed 173 poses with the bonds half made, tried to climb from 4 of them to saddles, and drove the bonds from 16 other starts, and found 17 paths, repeats included. 3 of the lowest paths were then tried in DFT. The record gives one that runs downhill from the gas if there is one, and otherwise the lowest, preferring those without side reactions. Each saddle has a negative curvature in DFT, and was followed down on both sides. A lower path, or another reaction altogether, may exist. Any barrier between the gas and the path's start wasn't searched for in DFT. Beside those counts, a second search from 21 new starts, with another learned potential, offered DFT two further paths. The lowest product was also sought by a second search, from new starts. Adsorbed forms were then sought again, by 113 relaxations on PET-MAD, this time also keeping those in which a proton passes to a base. DFT relaxed none of the new forms.", "clusters": "A value “on a cluster” is the slab's in HSE06-D3(BJ), plus the named method's less HSE06-D3(BJ)'s on H5ClHfO4, which is cut from each structure around the reacting atoms, with H on its 3 cut bonds. A gas is its own cluster. Those runs are PySCF's, all-electron and scalar-relativistic (X2C), with density fitting and no counterpoise correction. The functionals are in x2c-TZVPPall with added diffuse functions, and the VV10 and rVV10 terms are evaluated on densities that were converged without them. Whatever the cluster leaves out, such as most of a molecule's binding by dispersion, stays the hybrid's. As a test of the cut, the change from r²SCAN+rVV10 to HSE06-D3(BJ) in the reaction energy differs by 0.06 eV between cluster and slab, or 16% of that value. In six steps of deposition, ωB97M-V's values on a cluster lay a mean 0.07 eV (6%) from its values on the whole slab in our DFT code, mostly binding more, and 0.19 eV (25%) for one adsorption.", "zero_point_terms": "They are harmonic, from the vibrations of 8 atoms at and around the reacting bonds, with all the others held. DFT's are from central differences of 0.03 Å, which soften the turning of an X–H, so that a free H₂'s or HF's reads up to about 200i cm⁻¹. "}, "known_errors": ["Where 17 saddles from the same search were set against experiments, mostly for small molecules on silicon and metals, r²SCAN+rVV10's energy from the gas was off by 0.38 eV on average (70% of their mean size), and too low in 16. Against seven measured activation energies of eliminations from silanes, halodisilanes and germanes in the gas, r²SCAN+rVV10 with zero-point terms was off by 0.18 eV on average (8%), and missed our mark on the changes between like reactions (0.28 eV off, or about 100% of their mean size). On those molecules ωB97M-V (7%) and CCSD(T) (5%) met our marks. The highest step of one atom's removal didn't predict the measured activation energies of eight whole etches of Si and SiO₂, and missed our mark. Three of those, all by halogens or their atoms, had a stage for which no path to a stable product was found, and the other five were off by 0.8 eV on average (about 80%). These checks, and any counts of repeated searches, are from calculations in our DFT code, another code. The quickest 26 of 28 steps that were searched afresh in both codes had the same sort of outcome, though in one a search found only a part of the path. Their r²SCAN+rVV10 barriers and other energies differed by a mean 0.018 eV (under 2%), and by at most 0.05 eV but for two reaction energies (0.13 and 0.28 eV), whose searches probably found different products. The other 2 weren't compared.", "In a random 44 steps with a whole barrier, a harder search from another seed moved that by a mean 0.04 eV (3%), and lowered no highest saddle by over 0.05 eV, but in two it found only a barrier 0.3 or 0.5 eV (5 or 48%) higher. Of eight with a partial or stray path, it lowered one by 1.05 eV (75% of those barriers' mean). Of 11 with no barrier, it gave a saddle in one. ", "Energies are electronic ones, extrapolated to no smearing, with no zero-point, thermal or entropy terms and no spin–orbit coupling. They hold for this slab and coverage, and the slab's size wasn't varied for this case.", "A lower adsorbed form may still lie nearby. "], "doubts": ["Some of these results are doubtful; see the notes after them."], "reacting_bonds": {"mechanism_searched": "The reacting Hf atom gains Cl, and the O atom from which it parts gains H.", "site_and_mechanism": "directly", "bonds_to_form": ["Hf81–Cl113", "O105–H114"], "bonds_to_break": ["Cl113–H114", "Hf81–O105"]}, "outcome": "One saddle was found on the path. The step's largest rise is from the path's start to the products apart.", "values": [{"quantity": "barrier, for a later part of the step", "definition": "The energy of the saddle less that of the path's start.", "eV": {"r²SCAN+rVV10": 0.62, "HSE06-D3(BJ)": 0.53, "rev-vdW-DF2": 0.55, "RPBE": 0.4, "ωB97M-V on a cluster": 0.6}, "agreement": "The slab's 3 methods with dispersion span 0.09 eV, or 15% of r²SCAN+rVV10's value.", "zero_point_term_to_add_eV": {"r²SCAN+rVV10": -0.02}}, {"quantity": "saddle's energy from the gas, for a later part of the step", "definition": "The energy of the saddle less that of the reactants apart. It's negative where the saddle lies below the gas's level.", "eV": {"r²SCAN+rVV10": -0.91, "HSE06-D3(BJ)": -0.95, "rev-vdW-DF2": -0.81, "RPBE": -0.56, "ωB97M-V on a cluster": -0.91}, "agreement": "The slab's 3 methods with dispersion agree on the sign, and span 0.14 eV, or 15% of r²SCAN+rVV10's value. RPBE, without dispersion, has the same sign as r²SCAN+rVV10.", "zero_point_term_to_add_eV": {"r²SCAN+rVV10": 0.16}}, {"quantity": "reverse barrier, for a part of the step", "definition": "The energy of the saddle less that of the path's end.", "eV": {"r²SCAN+rVV10": 0.11, "HSE06-D3(BJ)": 0.11, "rev-vdW-DF2": 0.12, "RPBE": 0.17, "ωB97M-V on a cluster": 0.09}, "agreement": "The slab's 3 methods with dispersion span 0.01 eV, or 9% of r²SCAN+rVV10's value.", "zero_point_term_to_add_eV": {"r²SCAN+rVV10": 0.01}}, {"quantity": "largest rise", "definition": "Each method's own largest rise from one state to a later one, between the reactants and the products, among the states that it calculated. In r²SCAN+rVV10 it's from the path's start to the products apart.", "eV": {"r²SCAN+rVV10": 1.16, "HSE06-D3(BJ)": 1.02, "rev-vdW-DF2": 1.02, "RPBE": 0.53, "ωB97M-V on a cluster": 1.1}, "agreement": "The slab's 3 methods with dispersion span 0.14 eV, or 12% of r²SCAN+rVV10's value.", "zero_point_term_to_add_eV": {"r²SCAN+rVV10": -0.11}}, {"quantity": "adsorption energy", "definition": "The energy of the adsorbed complex less that of the reactants apart. It's negative where the gas binds, before it reacts. Only places near the reacting sites were searched.", "eV": {"r²SCAN+rVV10": -0.52, "HSE06-D3(BJ)": -0.53, "rev-vdW-DF2": -0.49, "RPBE": -0.21, "ωB97M-V on a cluster": -0.53}, "agreement": "The slab's 3 methods with dispersion agree on the sign, and span 0.04 eV, or 8% of r²SCAN+rVV10's value. RPBE, without dispersion, has the same sign as r²SCAN+rVV10.", "zero_point_term_to_add_eV": {"r²SCAN+rVV10": 0.04}}, {"quantity": "reaction energy", "definition": "The energy of the products apart less that of the reactants apart. It's negative where the step releases energy. The surface after was relaxed from this path's end, and may not be in its lowest form.", "eV": {"r²SCAN+rVV10": -0.36, "HSE06-D3(BJ)": -0.46, "rev-vdW-DF2": -0.33, "RPBE": -0.44, "ωB97M-V on a cluster": -0.41}, "agreement": "The slab's 3 methods with dispersion agree on the sign, and span 0.13 eV, or 36% of r²SCAN+rVV10's value. RPBE, without dispersion, has the same sign as r²SCAN+rVV10.", "zero_point_term_to_add_eV": {"r²SCAN+rVV10": 0.07}}, {"quantity": "reaction energy before anything leaves", "definition": "The energy of the path's end less that of the reactants apart.", "eV": {"r²SCAN+rVV10": -1.01, "HSE06-D3(BJ)": -1.06, "rev-vdW-DF2": -0.93, "RPBE": -0.73, "ωB97M-V on a cluster": -1.0}, "agreement": "The slab's 3 methods with dispersion agree on the sign, and span 0.13 eV, or 13% of r²SCAN+rVV10's value. RPBE, without dispersion, has the same sign as r²SCAN+rVV10.", "zero_point_term_to_add_eV": {"r²SCAN+rVV10": 0.15}}, {"quantity": "desorption energy of what leaves", "definition": "The energy of the products apart less that of the path's end. It includes the surface's relaxation afterwards, and no barrier to it was searched for.", "eV": {"r²SCAN+rVV10": 0.65, "HSE06-D3(BJ)": 0.6, "rev-vdW-DF2": 0.6, "RPBE": 0.3, "ωB97M-V on a cluster": 0.59}, "agreement": "The slab's 3 methods with dispersion agree on the sign, and span 0.05 eV, or 8% of r²SCAN+rVV10's value. RPBE, without dispersion, has the same sign as r²SCAN+rVV10.", "zero_point_term_to_add_eV": {"r²SCAN+rVV10": -0.09}}], "notes": ["A separate search over sites and conformers found no product of this equation alone that lies more than 0.05 eV below this path's.", "No rate is given, since the barrier or the vibrations that were calculated don't support one."], "states": {"about": "All of these are r²SCAN+rVV10's, unless a key names another method. An atom's number is its place in the cell, and a bonded neighbour is any atom within about 1.3 times the sum of the covalent radii, which at a saddle can be a mere contact. Energies count from the surface before the step, with any arriving gas far away. An imaginary wavenumber is from DFT's curvature along a direction that the optimiser's model gave, so its size is roughly a lower limit. Stiff vibrations are the harmonic ones above 1300 cm⁻¹, of the atoms around the reacting bonds alone. A slab's gap and edges are those of the whole thin slab at its k-points, surface states and underside included, so they aren't the material's own. Where a molecule has no bound empty level, its LUMO is a state of its box. The dipole is the whole cell's, and is positive where its positive end is on top. Bader's charges are from VASP's smooth valence density, in basins that critic2 found, and in tests lay up to 0.23 e from those of our DFT code (about 6% of Si's, and 10% of H's). ", "in_order": [{"state": "the surface before the step", "is": "a minimum", "lengths_Å": {"Hf81–O105": 1.95}, "stiff_vibrations_per_cm": [3771], "bonded_neighbours_Å": {"Hf81": "O57 1.93, O78 1.93, O85 1.95, O105 1.95", "O105": "H109 0.97, Hf81 1.95"}, "bader_charges_e": {"Hf81": 2.6, "O105": -1.31}, "gap_eV": {"r²SCAN+rVV10": 6.59, "HSE06-D3(BJ)": 7.62}, "band_edges_from_the_vacuum_eV": {"r²SCAN+rVV10": {"highest_filled": -8.21, "lowest_empty": -1.62}, "HSE06-D3(BJ)": {"highest_filled": -9.07, "lowest_empty": -1.45}}, "dipole_e_Å": -0.01}, {"state": "the arriving gas", "is": "a molecule of HCl", "lengths_Å": {"Cl113–H114": 1.28}, "stiff_vibrations_per_cm": [2979], "bonded_neighbours_Å": {"Cl113": "H114 1.28", "H114": "Cl113 1.28"}, "bader_charges_e": {"Cl113": -0.3, "H114": 0.3}, "homo_lumo_gap_eV": {"r²SCAN+rVV10": 7.79, "HSE06-D3(BJ)": 8.3}}, {"state": "the adsorbed complex", "is": "a minimum off the path, the lowest that was found with the gas whole, which may lie at another site", "energy_eV": -0.52, "lengths_Å": {"Cl113–H114": 1.33, "H114–O97": 1.65, "Cl113–H109": 2.41}, "stiff_vibrations_per_cm": [2244, 3783], "bonded_neighbours_Å": {"O97": "H101 0.97, Si73 1.65", "H109": "O105 0.96", "Cl113": "H114 1.33", "H114": "Cl113 1.33"}, "bader_charges_e": {"O97": -1.5, "H109": 0.67, "Cl113": -0.46, "H114": 0.44, "sum over the atoms from the gas": -0.01}, "gap_eV": {"r²SCAN+rVV10": 6.59, "HSE06-D3(BJ)": 7.64}, "dipole_e_Å": -0.07}, {"state": "the path's start", "is": "a minimum", "energy_eV": -1.52, "lengths_Å": {"Hf81–Cl113": 2.46, "O105–H114": 1.0, "Cl113–H114": 3.88, "Hf81–O105": 2.18}, "stiff_vibrations_per_cm": [1606, 2976, 3776], "bonded_neighbours_Å": {"Hf81": "O78 1.93, O85 1.93, O57 2.00, O105 2.18, Cl113 2.46", "O105": "H109 0.96, H114 1.00, Hf81 2.18", "Cl113": "Hf81 2.46", "H114": "O105 1.00"}, "bader_charges_e": {"Hf81": 2.62, "O105": -1.38, "Cl113": -0.71, "H114": 0.71, "sum over the atoms from the gas": -0.01}, "gap_eV": {"r²SCAN+rVV10": 6.11, "HSE06-D3(BJ)": 6.86}, "dipole_e_Å": 0.14}, {"state": "the saddle", "is": "a saddle", "energy_eV": -0.91, "lengths_Å": {"Hf81–Cl113": 2.38, "O105–H114": 0.97, "Cl113–H114": 3.44, "Hf81–O105": 3.48}, "angles_deg": {"H114–Cl113–Hf81": 75, "O105–Hf81–Cl113": 59, "Cl113–H114–O105": 59, "Hf81–O105–H114": 92}, "stiff_vibrations_per_cm": [1655, 3555, 3737], "bonded_neighbours_Å": {"Hf81": "O85 1.90, O78 1.93, O57 1.94, Cl113 2.38", "O105": "H109 0.97, H114 0.97", "Cl113": "Hf81 2.38", "H114": "O105 0.97"}, "bader_charges_e": {"Hf81": 2.56, "O105": -1.33, "Cl113": -0.67, "H114": 0.67}, "gap_eV": {"r²SCAN+rVV10": 6.16, "HSE06-D3(BJ)": 7.27}, "dipole_e_Å": -0.13}, {"state": "the path's end", "is": "a minimum", "energy_eV": -1.01, "lengths_Å": {"Hf81–Cl113": 2.36, "O105–H114": 0.97, "Cl113–H114": 3.17, "Hf81–O105": 4.43}, "stiff_vibrations_per_cm": [1661, 3615, 3808], "bonded_neighbours_Å": {"Hf81": "O85 1.91, O78 1.93, O57 1.93, Cl113 2.36", "O105": "H109 0.96, H114 0.97", "Cl113": "Hf81 2.36", "H114": "O105 0.97"}, "bader_charges_e": {"Hf81": 2.55, "O105": -1.28, "Cl113": -0.66, "H114": 0.65}, "gap_eV": {"r²SCAN+rVV10": 6.44, "HSE06-D3(BJ)": 7.53}, "dipole_e_Å": -0.03}, {"state": "the surface after the step", "is": "a minimum", "lengths_Å": {"Hf81–Cl113": 2.35}, "bonded_neighbours_Å": {"Hf81": "O85 1.92, O57 1.93, O78 1.93, Cl113 2.35", "Cl113": "Hf81 2.35"}, "bader_charges_e": {"Hf81": 2.55, "Cl113": -0.65}, "gap_eV": {"r²SCAN+rVV10": 6.61, "HSE06-D3(BJ)": 7.57}, "band_edges_from_the_vacuum_eV": {"r²SCAN+rVV10": {"highest_filled": -8.24, "lowest_empty": -1.63}, "HSE06-D3(BJ)": {"highest_filled": -9.03, "lowest_empty": -1.46}}, "dipole_e_Å": -0.08}, {"state": "the leaving gas", "is": "a molecule of H₂O", "lengths_Å": {"O105–H114": 0.96}, "stiff_vibrations_per_cm": [1629, 3778, 3881], "bonded_neighbours_Å": {"O105": "H109 0.96, H114 0.96", "H114": "O105 0.96"}, "bader_charges_e": {"O105": -1.24, "H114": 0.62}, "homo_lumo_gap_eV": {"r²SCAN+rVV10": 7.2, "HSE06-D3(BJ)": 7.96}}]}, "structures": {"about": "Positions in Å of the reacting groups and the atoms that hold them, with the vacuum along +z. The minima and saddles are r²SCAN+rVV10's. The slab is periodic in its plane, so two bonded atoms may be printed a cell apart.", "the path's start": "O57 5.15 11.03 11.78; O78 3.43 13.25 12.45; Hf81 4.91 12.33 13.27; O85 6.45 13.43 12.93; O105 4.95 10.50 14.47; H109 4.72 10.61 15.40; Cl113 4.27 13.11 15.51; H114 5.05 9.54 14.22", "the saddle": "O57 5.16 10.88 11.85; O78 3.41 13.17 12.51; Hf81 4.98 12.27 13.18; O85 6.42 13.48 12.85; O105 3.23 9.84 14.93; H109 3.79 10.26 15.61; Cl113 5.20 12.09 15.54; H114 3.78 9.12 14.56", "the path's end": "O57 5.14 10.92 11.74; O78 3.42 13.23 12.49; Hf81 4.98 12.28 13.09; O85 6.44 13.49 12.89; O105 2.60 9.26 15.29; H109 3.05 9.65 16.05; Cl113 4.95 11.53 15.33; H114 3.32 8.87 14.77"}, "notes_on_the_results": {"doubts": ["At the path's start Cl113–H114 parted already. No saddle was located for that, and one may lie higher."]}, "run_times": ["search for the step's paths with the learned potential PET-MAD and D3(BJ) (114 atoms): 3,825 s on 16 vCPUs (AMD EPYC).", "starts for a second search with the learned potential PET-MAD and D3(BJ) (114 atoms): 357 s on 8 vCPUs (AMD EPYC).", "searches for saddles and their ends with a learned potential, and not DFT (114 atoms): 53 s on one shared H100.", "single points on a second search's paths with the learned potential PET-MAD and D3(BJ) (114 atoms): 462 s on 4 vCPUs (AMD EPYC).", "search for the lowest product with the learned potential PET-MAD and D3(BJ) (114 atoms): 397 s on 16 vCPUs (AMD EPYC).", "first guesses at the step's saddles with the learned potential PET-MAD and D3(BJ) (114 atoms): 458 s on 16 vCPUs (AMD EPYC).", "relaxations with a learned potential, and not DFT (111 atoms): 14 s on one shared H100.", "checks of the proposed structures with the learned potential PET-MAD and D3(BJ) (114 atoms): 56 s on 8 vCPUs (AMD EPYC).", "search for adsorbed complexes with the learned potential PET-MAD and D3(BJ) (114 atoms): 586 s on 16 vCPUs (Intel Xeon).", "single points of a molecule or a capped cluster in HSE06-D3(BJ), ωB97M-V, r²SCAN+rVV10, in a triple-zeta basis, in PySCF, 8 runs (2 to 11 atoms): 6 to 98 s each on 8 vCPUs (AMD EPYC, Intel Xeon)."]}